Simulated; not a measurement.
{"formula": "CsAcMo2O7", "space_group": "P4/mmm", "property": "refractive index and optical absorption", "method": {"name": "r²SCAN+U by independent particles, moved to HSE06's gap, without excitons, local fields, phonons or spin–orbit coupling", "program": "dft", "known_error": "We have no test on magnets, and in our tests on 54 other crystals with direct gaps over 1.2 eV, it missed the refractive index measured below the gap by 3% on average."}, "notes": ["In a magnet one shift for all transitions is crude, and those within an ion's own shell, which colour many such crystals, are missing.", "Spin–orbit coupling, which is left out, may change the gap and this spectrum.", "The onsets share the error of HSE06's gap. In our one test on a magnet of a 4d or 5d metal HSE06's gap was about 2 eV wider than the measured one, and in 44 magnetic insulators of 3d metals it missed by 0.7 eV on average.", "The remaining notes are on the crystal's structure and ground state.", "The gap in r²SCAN+U may be too narrow, but a U on Mo or W can also open a gap in a crystal that is really a metal.", "r²SCAN+U can choose the wrong magnetic order, or give one to a crystal that really has none.", "A U can give moments to a compound with one d electron that really has none, as it does the metal SrVO₃, and VO₂, whose ions really pair."], "caution": "Some of these results are doubtful; see the notes after them.", "values": {"refractive_index_at_long_wavelengths": 2.21, "electronic_permittivity": 4.88, "refractive_index_at_589_nm": 2.35, "refractive_index_at_589_nm_by_polarisation": {"across c": 2.36, "along c": 2.33}, "birefringence_at_long_wavelengths": 0.04, "birefringence_at_589_nm": 0.025, "abbe_number": null, "onset_of_direct_absorption_at_1_per_μm_eV": 2.33, "onset_above_band_gap_eV": 0.53, "onset_of_direct_absorption_at_10_per_μm_eV": 3.21, "direct_absorption_at_589_nm_per_μm": 0.56, "efficiency_of_an_ideal_solar_cell_0.5_μm_thick_by_direct_absorption_percent": 11.5}, "structure": {"cell": {"a": 3.966, "c": 10.848}, "sites": [["Cs", "1a", 0, 0, 0], ["Ac", "1b", 0, 0, 0.5], ["Mo", "2h", 0.5, 0.5, 0.2995], ["O", "1d", 0.5, 0.5, 0.5], ["O", "2h", 0.5, 0.5, 0.1404], ["O", "4i", 0, 0.5, 0.3317]], "relaxed_in": "r²SCAN+U (U = 2.7 eV on Mo)", "starting_structure": "a calculated one from the Alexandria database"}, "ground_state": {"method": "r²SCAN+U", "program": "dft", "energy_above_hull_meV_per_atom": 0, "magnetic_order": "antiferromagnetic"}, "notes_on_the_results": {"notes": ["Every transition is moved up by 0.33 eV, which makes the least direct gap 1.98 eV, as in HSE06. The band gap in HSE06 is 1.80 eV, and without phonons nothing is absorbed between the two.", "The transition across r²SCAN+U's least direct gap is weak: its Kane energy 2|p|²/m is 0.02 eV, as a mean over polarisations (0.02 across c and 0.00 along c). The first transition at that point whose mean Kane energy is 1 eV or more lies 2.48 eV higher.", "Direct absorption that is under 1 per μm, but can still matter in a thick piece, begins at the least direct gap of 1.98 eV.", "Some polarisation reaches 1 per μm at 2.27 eV, but from 2.65 to 2.82 eV none does, and only at 3.30 eV do they all. By axis, it is first reached at 2.27 eV across c and 3.30 eV along c. In between, the strongest absorption falls back to 0.90 per μm, at 2.78 eV.", "Up to 9 eV, the mean ε₂, smoothed by 0.1 eV, has 5 peaks, of which the lowest in energy and the most prominent are 3.3 at 3.4 eV, 4.7 at 5.0 eV, 4.7 at 5.6 eV and 4.6 at 8.6 eV.", "Light of 589 nm lies above the direct gap, so the index there is the real part of a complex one, which we haven't tested and which can change fast with the wavelength. The mean index rises by 0.0684 from 656 to 486 nm, for an Abbe number of 19.7, which doesn't count, since the crystal absorbs at or near those wavelengths.", "Sunlight (AM1.5G) offers 19.7 mA/cm² above the band gap of 1.80 eV, of which a film 500 nm thick on a mirror, with no reflection at its front, absorbs 8.4 by direct transitions. With only the radiative loss of a perfect absorber with that gap, a film's efficiency would be 11.5%.", "A weaker band lies below the main absorption, and the onset at 1 per μm may be either's.", "HSE06 can hold up moments and open a false gap in a compound of a 4d or 5d metal that is really a metal, as many ruthenates and molybdates are."]}, "run_times": {"this_property": ["HSE06 single point with band energies, 2 runs (22 atoms, 9 k-points, bands at 8 k-points, spin-polarised): 45 to 48 s each on 32 vCPUs (Intel Xeon).", "PBEsol+U single point, 2 runs (22 atoms, 9 k-points, spin-polarised): 11 to 12 s each on 4 vCPUs (Intel Xeon).", "PBEsol+U search for the lowest filling of the orbitals (22 atoms, 9 k-points, spin-polarised, light settings): 92 s on 4 vCPUs (Intel Xeon).", "r²SCAN+U single point with independent-particle optics, 2 runs (22 atoms, 147 k-points, spin-polarised): 34 s (1 k-point for the optics, 77 empty bands) and 12 min (115 empty bands, k·p interpolation between the k-points) on 16 vCPUs (Intel Xeon).", "Together these used 4.4 vCPU-hours."]}}